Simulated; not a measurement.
{"formula": "Ta2V3P2", "space_group": "C2/m", "property": "optical response and colour of a metal", "method": {"name": "r²SCAN", "program": "dft", "known_error": "In our tests on 21 metals, its reflectance near 633 nm missed the measured one by 4 percentage points in the median, but by 19 to 28 in copper, TiN and AuAl₂, and in an earlier test by 38 in VN."}, "notes": ["The spectrum is that of independent particles, without local fields or spin–orbit coupling. The free electrons' damping isn't calculated, but taken as 0.1 eV. The transitions between bands are smeared by 0.1 eV, and their lifetimes, which would smooth peaks and dips, are left out.", "A reflectance is a flat surface's at normal incidence, and the colour is that of its mirror reflection in daylight. They and ε are means over polarisations. The film is free-standing and has that mean ε, and the sunlight is AM1.5G. The sphere is far smaller than the wavelength, and a value for a range is a mean over photon energy.", "The lowest plasmon is taken as the first energy at which ε₁ rises through zero with an ε₂ under 2, or under 5 if that zero is sharp. The strongest peak of energy loss can lie far higher. Over 8 eV ε₁ often grazes zero, so the plasmon can be many eV wide, and another zero could have counted. Its energy hasn't been tested against measurement."], "structure": {"cell": {"a": 9.328, "b": 3.349, "c": 6.803, "beta": 113.17}, "sites": [["Ta", "4i", 0.3683, 0, 0.2105], ["V", "2a", 0, 0, 0], ["V", "4i", 0.1294, 0, 0.4376], ["P", "4i", 0.3369, 0, 0.7852]], "relaxed_in": "r²SCAN", "starting_structure": "a calculated one from the Alexandria database"}, "values": {"unscreened_plasma_energy_of_free_electrons_eV": 3.36, "least_unscreened_plasma_energy_over_polarisations_eV": 3.18, "polarisation_of_plasmon_and_onset": "none, as they are those of the mean ε", "lowest_plasmon_eV": 21.76, "interband_onset_eV": null, "reflectance_percent": {"450 nm": 51, "550 nm": 53, "633 nm": 57, "650 nm": 58}, "permittivity_at_633_nm": {"ε1": -0.18, "ε2": 25}, "interband_ε2": {"0.5 eV": 83, "0.75 eV": 45, "1 eV": 38, "1.25 eV": 37, "1.5 eV": 32, "2 eV": 24, "3 eV": 17, "5 eV": 11}, "plasmonic_quality_−ε1/ε2_at_633_nm": 0.01, "colour_CIELAB": {"L*": 78, "a*": 3, "b*": 3, "C*": 4}, "sunlight_absorbed_by_an_opaque_piece_percent": 41, "daylight_through_a_10_nm_film_percent": 21, "width_of_hyperbolic_range_eV": 0.0, "absorption_of_a_small_sphere_in_water_um2_per_um3": {"400 to 700 nm": 12, "700 to 1350 nm": 4.2}, "mean_interband_ε2_from_800_to_2500_nm": 43}, "ground_state": {"method": "r²SCAN", "program": "dft", "energy_above_hull_meV_per_atom": 74, "magnetic_order": "none"}, "notes_on_the_results": {"notes": ["The free electrons' plasma energy is 3.36 eV (3.4 nearly perpendicular to the ab plane, 3.4 along b and 3.2 at 6° from a). The mean ε₁ first rises through zero at 0.87 eV, but with an ε₂ of 43 that is too damped to count as a plasmon. The lowest zero that is sharp, or has little loss, is the plasmon at 21.76 eV.", "The mean ε₂ of the transitions between bands is already over 1 at 0.3 eV, the lowest energy that is looked at, so no onset is given. A clear window, in which it stays under 1 just above the plasmon, is looked for only where the plasmon lies under 5 eV.", "At 633 nm, by axis, ε is −2.2 + 25i at 49° from a, 0.07 + 26i along b and 1.6 + 25i at 26° from c. Depending on the polarisation, the reflectance runs from 56 to 59%, a contrast of 3 points.", "The absorption of a small sphere of it in water has no strong, clear peak between 0.5 and 5 eV, but rises to 48 μm² per μm³ by 5 eV. The sphere's plasmon needs ε₁ near −3.5 and a small ε₂.", "From 3.25 eV to 5.25 eV, ε₁ is negative for one polarisation and positive for another, and that is the widest of several such stretches. But to count as hyperbolic it has to be larger in size than ε₂ in both, and no such range is 0.05 eV wide. Within that stretch it comes nearest at 4.38 eV, where ε is −1.8 + 12i at 4° from a and 2.1 + 14i nearly perpendicular to the ab plane."]}, "run_times": {"this_property": ["r²SCAN single point with independent-particle optics (7 atoms, 735 k-points, 94 bands, k·p interpolation between the k-points): 91 s on 4 vCPUs (AMD EPYC)."]}}